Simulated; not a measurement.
{"formula": "CdSbP", "space_group": "C2", "property": "lattice thermal conductivity", "of": {"temperature_K": 300}, "method": {"name": "the phonons' Boltzmann equation with three-phonon, four-phonon and isotope scattering, and wave-like tunnelling between branches, on forces from r²SCAN+rVV10", "program": "The DFT code, phono3py 4.13 and FourPhonon 1.3, with our own scripts for the force constants", "known_error": "In our test of r²SCAN near 300 K on 44 crystals that are bonded in three dimensions, it lay typically 13% above single crystals' measured values and 50% above polycrystals', and one in ten was off by a factor of 2."}, "notes": ["Sb and P are ordered here on sites with like surroundings, over which a real sample may mix them at random. The conductivity is the ordered model's. Scattering by disorder is left out, so the disordered alloy's may be several times lower, above all where it mixes unlike masses.", "The conductivity is a mean over directions, for the perfect lattice as it is at 0 K, whether or not that survives to this temperature.", "The force constants were fitted to the forces in 244 randomly displaced supercells, with Born charges found by perturbation theory with r²SCAN.", "The strongest bonds set the cubic forces' share, which says little of a loosely held atom.", "The carriers' medians are weighted by the heat that each mode carries, and that of the free path needn't be the product of the other two. These medians follow whichever modes still carry the heat, so more scattering can raise them.", "Branches are counted from the lowest at each wavevector.", "The phonons' mesh has 2,310 wavevectors, and a listed mode's share of the heat is that of all its equivalent wavevectors together. The modes nearest Γ also stand for the longer waves that the mesh misses, so their shares, and those of the lowest frequencies, depend on the mesh.", "Tunnelling between branches is in the conductivity, and is left out of the shares of the heat and of the medians.", "An element's sites are numbered in the order in which the structure lists them.", "Wavevectors q are in the reciprocal axes of the conventional cell. After ≡ comes the shortest equivalent one.", "The values leave out spin–orbit coupling."], "caution": "The crystal's structure or ground state is in some doubt; see the notes after the results.", "structure": {"cell": {"a": 4.75, "b": 11.494, "c": 6.212, "beta": 111.72}, "sites": [["Cd", "2a", 0, 0, 0], ["Cd", "2b", 0, 0.3053, 0.5], ["Sb", "4c", 0.0273, 0.6653, 0.7815], ["P", "4c", 0.1934, 0.358, 0.1681]], "relaxed_in": "r²SCAN+rVV10", "starting_structure": "a calculated one from the Alexandria database"}, "values": {"conductivity_W_per_m_K": 2.6, "conductivity_by_axis_W_per_m_K": {"a": 3.3, "b": 2.2, "c": 2.5}, "principal_conductivities_W_per_m_K": [2.2, 2.2, 3.3], "isotopically_pure_conductivity_W_per_m_K": 2.6, "conductivity_in_100_nm_grains_W_per_m_K": 1.5, "conductivity_by_axis_within_one_100_nm_grain_W_per_m_K": {"a": 2.0, "b": 1.1, "c": 1.6}, "frequency_below_which_heat_is_carried_in_100_nm_grains_cm-1": {"50%": 41, "90%": 86}, "percent_of_heat_by_the_lowest_three_branches_in_100_nm_grains": 70, "lattice_thermal_diffusivity_mm2_per_s": 1.8, "isochoric_heat_capacity_MJ_per_m3_K": 1.47, "heat_carriers": {"median_free_path_nm": 56, "median_speed_km_per_s": 1.9, "median_lifetime_ps": 27, "percent_of_heat_capacity_that_carries_half_the_heat": 0.65}, "frequency_below_which_heat_is_carried_cm-1": {"50%": 27, "90%": 73}, "percent_of_heat_by_frequency_cm-1": {"0 to 20": 33, "20 to 30": 22, "30 to 40": 13, "40 to 50": 8, "50 to 60": 7, "60 to 70": 6, "70 to 80": 4, "80 to 90": 3, "over 90": 5}, "percent_of_heat_by_branch": {"1": 30, "2": 29, "3": 22, "4": 5, "5": 4, "6": 3, "7 to 18": 6}, "modes_that_carry_the_most_heat": [{"branch": 3, "at": "q = (0, 1/7, 0)", "equivalent_wavevectors": 2, "frequency_cm-1": 15, "speed_km_per_s": 3.6, "lifetime_ps": 200, "percent_of_heat": 3.5}, {"branch": 2, "at": "q = (1/15, 1/7, 0)", "equivalent_wavevectors": 4, "frequency_cm-1": 13, "speed_km_per_s": 2.0, "lifetime_ps": 200, "percent_of_heat": 2.3}, {"branch": 1, "at": "q = (0, 1/7, 1/11)", "equivalent_wavevectors": 4, "frequency_cm-1": 14, "speed_km_per_s": 2.2, "lifetime_ps": 160, "percent_of_heat": 2.2}, {"branch": 3, "at": "q = (1/15, 0, 0)", "equivalent_wavevectors": 2, "frequency_cm-1": 18, "speed_km_per_s": 3.4, "lifetime_ps": 110, "percent_of_heat": 2.1}, {"branch": 2, "at": "q = (0, 1/7, 1/11)", "equivalent_wavevectors": 4, "frequency_cm-1": 17, "speed_km_per_s": 2.9, "lifetime_ps": 79, "percent_of_heat": 1.9}, {"branch": 1, "at": "q = (1/15, 1/7, 0)", "equivalent_wavevectors": 4, "frequency_cm-1": 12, "speed_km_per_s": 2.0, "lifetime_ps": 170, "percent_of_heat": 1.9}, {"branch": 1, "at": "q = (1/15, 1/7, −1/11)", "equivalent_wavevectors": 4, "frequency_cm-1": 12, "speed_km_per_s": 1.7, "lifetime_ps": 220, "percent_of_heat": 1.8}, {"branch": 2, "at": "q = (0, 0, 1/11)", "equivalent_wavevectors": 2, "frequency_cm-1": 12, "speed_km_per_s": 2.4, "lifetime_ps": 160, "percent_of_heat": 1.6}], "heat_capacity_weighted_anharmonic_linewidth_percent_of_frequency": 2.1, "cubic_forces_at_classical_thermal_displacements_percent_of_harmonic": 19, "four_phonon_percent_of_heat_carrying_phonons_scattering": 10, "tunnelling_percent_of_conductivity": 2}, "ground_state": {"method": "r²SCAN+rVV10", "program": "dft", "energy_above_hull_meV_per_atom": 64, "magnetic_order": "none"}, "notes_on_the_results": {"notes": ["The direction of the lowest principal value lies along b.", "The conductivity would be 11% higher without four-phonon scattering, and unchanged in the relaxation-time approximation.", "Our own correction for the longest sound waves, which phono3py's mesh samples poorly, gives 12% of the conductivity.", "The grains' walls are taken to scatter every phonon. The conductivity in grains includes 0.06 W/(m K) of tunnelling, which was calculated again with the walls' scattering added to the modes' widths. The values by axis within one grain include tunnelling.", "By the fitted force constants, the lowest optical mode at Γ is 48 cm⁻¹, moving the atoms mostly along c, with 64% of its kinetic energy on Cd (63% on Cd1) and 32% on Sb; and the lowest mode of the waves that double the cell, at the zone-boundary point q = (1, 0, 0) ≡ (0, 1, 0), is 30 cm⁻¹, moving the atoms mostly along c, with 52% of its kinetic energy on Sb, 38% on Cd (19% on Cd2 and 19% on Cd1) and 10% on P. Under 40 cm⁻¹ the fit can be off by tens of cm⁻¹, and can hide a weak instability. A mode can be low because its atoms are heavy, so these shares needn't show which atom is held most loosely.", "A separate calculation of its harmonic spectrum, by frozen waves, found no imaginary mode at its own wavevectors.", "The remaining notes are on the crystal's structure and ground state.", "In r²SCAN+rVV10, a gap as narrow as this crystal's is often half the real one, or less."]}, "run_times": {"this_property": ["Drawing of randomly displaced supercells: 2 s on 4 vCPUs (AMD EPYC).", "r²SCAN+rVV10 single point, 81 runs: from 9 s (18 atoms, 12 k-points) to 1.9 min (30 atoms, 24 k-points) on 4 vCPUs, summing to 51 min.", "r²SCAN+rVV10 single point, 157 runs: from 6 s (18 atoms, 36 k-points) to 30 s (30 atoms, 30 k-points) on 16 vCPUs, summing to 37 min.", "r²SCAN+rVV10 single point, 10 runs (30 atoms): from 3 s (30 k-points) to 4 s (32 k-points) on one H100 GPU, summing to 33 s.", "r²SCAN DFPT permittivity and Born charges with their ground state (6 atoms, 160 k-points, 1,089-point k-mesh for the density and further k-points of its own for the field's response): 2.4 min on 16 vCPUs (Intel Xeon).", "phono3py and FourPhonon, phonon Boltzmann transport with three-phonon scattering and randomly sampled four-phonon processes, after a fit of force constants to given forces (6 atoms, 2,310 three-phonon q-points): 6.4 min on 16 vCPUs (Intel Xeon).", "Together these used 16 vCPU-hours and 33 s of an H100."]}}